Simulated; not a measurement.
{"step": "N2H4* → NH2NH* + H*", "face": "W(110)", "about": "Part of a network of reactions for the thermal atomic layer deposition of W on itself. The slab was cut from the crystal at rev-vdW-DF2's lattice (a = 3.172 Å), and is 6.7 Å thick, with its lowest 50% of atoms held. In rev-vdW-DF2's tests of this slab with Cl, CO and an adatom, a finer k-mesh than the energies' moved an energy of adsorption by up to 0.04 eV (2.1%), a wider cell (where the site was the same) by 0.010 eV (0.5%), and more held layers by 0.02 eV (0.8%), where the percentages are of those energies' mean size.", "method": "Plane-wave PAW DFT in our DFT code. rev-vdW-DF2 made the structures and vibrations, from starts that learned potentials proposed, and r²SCAN+rVV10, optB88-vdW and RPBE are single points on those structures. optB88-vdW is close kin to rev-vdW-DF2, so their agreement shows little, and RPBE has no dispersion, so it binds large fragments too weakly. A star marks what is adsorbed. Each fragment is alone in its cell on a clean face, where a film that grows is crowded and rough. Energies are electronic, with no zero-point energy unless they say so. The slab is W64, with its lowest 32 atoms held, in a cell of 1.14 nm² by 22.5 Å, with a dipole correction. Its k-mesh is 3×3 for structures and 3×3 for energies, which are extrapolated from a Gaussian smearing of 0.2 eV. Each energy had a search for lower electronic states. rev-vdW-DF2's also tested for a magnet, and the other methods have spin only where it found one. Wavenumbers are with the slab held still, so by the reduced mass the stretch of a bond to one of its atoms is too low, by up to about half where that atom is much the lighter. Reactants and products are each at their lowest found, and apart, from runs that aren't among those timed here. Free molecules and solids were relaxed in rev-vdW-DF2 too, in cells and meshes of their own, and each method has one cutoff for them and the slab. Atoms count as bonded within 1.22 times the sum of their covalent radii plus 0.1 Å, and hollows of different stacking aren't told apart.", "search": "The learned potential PET-MAD began 18 scans and 40 guesses with the bonds half made, and refined the lowest, which it also tried at 24 other places. Another learned potential climbed from 32 copies of the lowest tops. DFT tried 3 of the lowest paths, and a lower one may exist. Moves between sites and conformers are taken to be faster than the step. One calculator jumped between all these structures, which is the likely cause of any warning on its trajectory's energy.", "known_errors": ["Against 15 barriers of small molecules on Ru, Rh, Ir and NiAl, derived from measurements (three are those of functionals that match molecular beams, one of them RPBE), the mean absolute error was 0.41 eV (46% of the mean size) in rev-vdW-DF2, 0.50 (55%) in r²SCAN+rVV10, 0.35 (39%) in optB88-vdW and 0.16 (18%) in RPBE. On average rev-vdW-DF2 put the 7 from the gas 0.56 eV (77%) too low, the 5 splittings on the surface 0.29 eV (31%) too low and the 3 recombinations 0.28 eV (22%) too high. In rev-vdW-DF2, 29 differences between them of over 0.2 eV (0.87 on average) were 58% off, and 86% had the right sign. So rev-vdW-DF2 missed our pass mark (0.2 eV and 25%, with differences under 50% off and 85% right in sign). RPBE met it. Trends between faces are barely tested. No measured case had a halogen, a precursor or a large ligand, or was on Mo or a silicide.", "A random 162 steps were searched again on PET-MAD alone, about three times as hard and from another seed. In rev-vdW-DF2 its top was over 0.1 eV lower (about 14% of a typical barrier) in 24, and that much higher in 11. Only 10 of the lower ones were converged saddles that lead to the products, and those were at most 0.5 eV lower.", "As a test of the program alone, VASP made r²SCAN+rVV10 single points on the same structures for 1099 steps of smaller fragments without spin. Its barriers differed from our DFT code's by a mean 0.004 eV (0.6% of their mean size), and by at most 0.03."], "outcome": "The top is a saddle that was converged on DFT's forces, with a negative curvature along its mode. DFT relaxations from its two sides gave the structures before and after it. Those could stop at 0.05 eV/Å, so either may be a shelf and no true minimum.", "top_above_the_reactants_eV": {"rev-vdW-DF2": 0.58, "r²SCAN+rVV10": 0.61, "optB88-vdW": 0.62, "RPBE": 0.62, "range": "0.04 eV, 7% of their mean size (0.04 eV without RPBE)"}, "top_above_the_free_molecule_eV": {"rev-vdW-DF2": -1.26, "r²SCAN+rVV10": -1.43, "optB88-vdW": -1.18, "RPBE": -0.41, "range": "1.02 eV, 95% of their mean size (0.25 eV without RPBE)", "signs": "agree"}, "reaction_energy_eV": {"rev-vdW-DF2": -1.33, "r²SCAN+rVV10": -1.48, "optB88-vdW": -1.3, "RPBE": -1.22, "range": "0.26 eV, 20% of their mean size (0.18 eV without RPBE)", "signs": "agree"}, "rates": {"about": "By transition-state theory, at kT/h over the highest in free energy of the top and the two sides, with no tunnelling, diffusion or count of equivalent paths. Where two fragments meet, a constant is per site, and is to be multiplied by both coverages. The adsorbate's atoms vibrate harmonically on a rigid slab, with imaginary modes and those under 50 cm⁻¹ raised to that, which understates the entropy of what is loosely bound.", "°C": [200, 300, 400], "forward": {"rev-vdW-DF2_zero_point_change_to_the_top_eV": -0.22, "rev-vdW-DF2_prefactor_over_the_top_at_300_°C_per_s": "6.5e+12", "log10_rate_constant_per_s": {"rev-vdW-DF2": [8.9, 9.6, 10.2], "r²SCAN+rVV10": [8.6, 9.4, 10.0], "optB88-vdW": [8.4, 9.3, 9.9], "RPBE": [8.4, 9.3, 9.9], "range": [0.5, 0.3, 0.3], "range_without_RPBE": [0.5, 0.3, 0.3]}}, "backward": {"rev-vdW-DF2_zero_point_change_to_the_top_eV": -0.08, "rev-vdW-DF2_prefactor_over_the_top_at_300_°C_per_s": "2.6e+13", "log10_rate_constant_per_s": {"rev-vdW-DF2": [-6.2, -2.7, -0.2], "r²SCAN+rVV10": [-8.1, -4.3, -1.6], "optB88-vdW": [-6.3, -2.8, -0.3], "RPBE": [-5.5, -2.1, 0.3], "range": [2.6, 2.2, 1.9], "range_without_RPBE": [1.9, 1.6, 1.4]}}, "from_the_gas": {"about": "Of an ideal gas that is trapped at every collision, and then either leaves or takes this step, on 15 sites a nm².", "collisions_per_site_and_s_at_10_Pa": [14000.0, 13000.0, 12000.0], "log10_chance_per_collision": {"rev-vdW-DF2": [0.0, 0.0, 0.0], "r²SCAN+rVV10": [0.0, 0.0, 0.0], "optB88-vdW": [0.0, 0.0, 0.0], "RPBE": [0.0, -0.1, -0.4], "range": [0.0, 0.1, 0.4], "range_without_RPBE": [0.0, 0.0, 0.0]}}}, "in_rev-vdW-DF2": {"apart": {"N2H4*": "N to 1 W (×2)", "H*": "H to 3 W", "NH2NH*": "N to 2 W; N to 1 W"}, "along_the_path": {"before": {"eV_against_the_top_on_the_structures_mesh": -0.57, "parting_N1–H2_Å": 1.03, "bonded": "N to 1 W (×2)"}, "top": {"eV_against_the_top_on_the_structures_mesh": 0.0, "parting_N1–H2_Å": 1.39, "bonded": "N to 1 W (×2); H to 1 W"}, "after": {"eV_against_the_top_on_the_structures_mesh": -1.91, "parting_N1–H2_Å": 2.91, "bonded": "N to 2 W; H to 3 W; N to 1 W"}}, "at_the_top": {"bonds_to_the_slab_Å": {"N1–W(s)": [2.16], "H2–W(s)": [2.12], "N4–W(s)": [2.27]}, "own_bonds_Å": {"N1–H3": 1.03, "N1–N4": 1.44, "N4–H5": 1.03, "N4–H6": 1.03}, "bader_charge_e": -0.36, "bader_charges_e": {"N1": -0.76, "H2": 0.01, "H3": 0.37, "N4": -0.75, "H5": 0.39, "H6": 0.38}, "work_function_eV": {"clean": 5.02, "with_it": 4.12}, "d_band_centre_of_the_bonded_atoms_when_clean_eV": 0.0, "largest_move_of_a_slab_atom_Å": 0.09, "wavenumbers_cm-1": "1401i 146 193 212 366 449 475 562 856 925 1047 1056 1196 1295 1541 3254 3335 3346", "structure_Å": "N1 0.00 0.00 2.12; H2 -1.21 -0.25 1.49; H3 -0.02 0.52 3.01; N4 0.62 -1.29 2.23; H5 1.57 -1.19 2.61; H6 0.08 -1.93 2.82; W(s) 0.04 0.72 0.08; W(s) 0.97 -1.94 0.08"}}, "notes": ["No barrier was sought between the gas and its adsorbed state."], "run_times": ["a search for a fragment's poses with the learned potential PET-MAD (70 atoms): 84 s on 16 vCPUs (AMD EPYC).", "a search for a step's saddles with the learned potential PET-MAD (70 atoms): 708 s on 16 vCPUs (AMD EPYC).", "rev-vdW-DF2 search for a saddle and its ends in our DFT code, with the learned potential PET-MAD choosing the steps, 2 runs (70 atoms): 746 to 1,499 s each on 16 vCPUs (AMD EPYC, Intel Xeon).", "rev-vdW-DF2 relaxation of a slab in our DFT code (64 atoms): 78 s on 16 vCPUs (Intel Xeon).", "rev-vdW-DF2 single point on a slab in our DFT code, with a search for lower electronic states, 3 runs (64 to 70 atoms): 35 to 392 s each on 16 vCPUs (AMD EPYC, Intel Xeon).", "r²SCAN+rVV10 single point on a slab in our DFT code, with a search for lower electronic states, 2 runs (64 to 70 atoms): 160 to 196 s each on 16 vCPUs (AMD EPYC, Intel Xeon).", "optB88-vdW single point on a slab in our DFT code, with a search for lower electronic states, 2 runs (64 to 70 atoms): 49 to 75 s each on 16 vCPUs (AMD EPYC).", "RPBE single point on a slab in our DFT code, with a search for lower electronic states, 2 runs (64 to 70 atoms): 36 to 45 s each on 16 vCPUs (AMD EPYC).", "searches for saddles and their ends with a learned potential, and not DFT (70 atoms): 8 s on one shared H100.", "rev-vdW-DF2 force constants of an adsorbate by finite differences in our DFT code (70 atoms): 822 s on 16 vCPUs (AMD EPYC)."]}